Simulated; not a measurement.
{"formula": "CdPb2O2At2", "space_group": "C2/m", "property": "spin–orbit splittings at the band edges", "method": {"name": "r²SCAN with spin–orbit coupling", "program": "dft", "known_error": "In our tests on 11 semiconductors with no atom heavier than tellurium, r²SCAN's split-off energies were typically 5% under the measured ones (in Carrier and Wei, arXiv:cond-mat/0403409), while its gaps are usually too narrow, and its spin splittings have had only one test against measurement (Sakano et al., arXiv:1205.3005)."}, "notes": ["The bands, and so the gap, were made self-consistent with spin–orbit coupling, with no atom moved.", "The crystal has an inversion, which with time reversal keeps every level twofold, so no band's spins are split.", "Coordinates of k are in the reciprocal axes of the conventional cell.", "The remaining notes are on the crystal's structure and ground state.", "Nearly all the compounds of At from which the hull is built are copies of like elements' compounds, so a missing competing phase is likelier than usual.", "Spin–orbit coupling, left out unless a result names it, is strong in At. In our r²SCAN tests it raised four astatides' formation energies by 0.2 eV per At atom, lowered KAtF₄'s by as much, and narrowed the astatides' gaps by up to 0.9 eV.", "The gap of an oxide of Zn, Cd, In or tetravalent Sn in r²SCAN+rVV10 is often half the real one.", "With spin–orbit coupling a gap in r²SCAN+rVV10 is usually too narrow, so it needn't be nearer the real one than the gap without."], "values": {"r²SCAN_gap_without_the_coupling_eV": 2.23, "r²SCAN_gap_with_the_coupling_eV": 1.52, "valence_top_at": "near k = (0.83, 0, 0)", "conduction_bottom_at": "near k = (0.97, 0, −0.34)", "valence_spin_splitting_meV": 0, "valence_spin_splitting_coefficient_α_eV_Å": 0, "conduction_spin_splitting_meV": 0, "conduction_spin_splitting_coefficient_α_eV_Å": 0}, "structure": {"cell": {"a": 12.588, "b": 4.073, "c": 8.519, "beta": 121.94}, "sites": [["Cd", "2a", 0, 0, 0], ["Pb", "4i", 0.1967, 0, 0.795], ["O", "4i", 0.1909, 0, 0.0588], ["At", "4i", 0.4285, 0, 0.6766]], "relaxed_in": "r²SCAN+rVV10", "starting_structure": "a guess, made by putting other elements into another crystal's structure, with its cell estimated from like compounds, by learned potentials and a fit to DFT's volumes"}, "ground_state": {"method": "r²SCAN+rVV10", "program": "dft", "energy_above_hull_meV_per_atom": 2, "magnetic_order": "none"}, "notes_on_the_results": {"notes": ["Without the coupling, neither edge is a threefold level that lies clear of the other bands, so no split-off energy is given."]}, "run_times": {"this_property": ["r²SCAN single point, 2 runs (7 atoms): 10 s (60 k-points) and 24 s (200 k-points) on 4 vCPUs (Intel Xeon).", "r²SCAN single point with band energies, 4 runs (7 atoms, 60 k-points): from 15 s (bands at 11 k-points) to 29 s (bands at 106 k-points) on 4 vCPUs (Intel Xeon), summing to 80 s.", "r²SCAN+SOC single point with band energies (7 atoms, 60 k-points, with a search for the band edges over many further k-points): 4.1 min on 16 vCPUs (Intel Xeon).", "Together these used 73 vCPU-minutes."]}}